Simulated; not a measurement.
{"formula": "Hf7N8", "space_group": "P-1", "property": "plasma frequency and Fermi velocity", "method": {"name": "r²SCAN", "program": "The DFT code and BoltzTraP2 26.3.1", "known_error": "In our tests on 28 metals, its plasma frequencies missed the measured ones by 13% in the median and were mostly too high, most of all in the magnets Fe and FeSn, at 1.7 and 2.6 times the measured."}, "notes": ["BoltzTraP2 interpolated the bands from 4996 irreducible k-points. The sums over the Fermi surface are at 300 K, without spin–orbit coupling. The plasma frequency is Drude's, unscreened. All electrons are taken to have one mean free path λ, which isn't calculated. Correlations that make electrons heavier are left out."], "values": {"plasma_frequency_eV": 4.9, "rms_fermi_velocity_1e5_m_per_s": 7.37, "resistivity_times_mean_free_path_1e-16_ohm_m2": 15.8, "lowest_plasma_frequency_eV": 4.12, "highest_plasma_frequency_eV": 5.6, "resistivity_times_mean_free_path_along_best_axis_1e-16_ohm_m2": 12.4, "resistivity_times_mean_free_path_along_worst_axis_1e-16_ohm_m2": 20.4}, "structure": {"cell": {"a": 5.501, "b": 5.519, "c": 6.38, "alpha": 89.97, "beta": 73.09, "gamma": 80.29}, "sites": [["Hf", "1a", 0, 0, 0], ["Hf", "2i", 0.0048, 0.5014, 0.7421], ["Hf", "2i", 0.4788, 0.7506, 0.1339], ["Hf", "2i", 0.4935, 0.7644, 0.6232], ["N", "2i", 0.2494, 0.6231, 0.9349], ["N", "2i", 0.2583, 0.609, 0.4369], ["N", "2i", 0.2595, 0.1349, 0.6953], ["N", "2i", 0.2622, 0.1306, 0.1738]], "relaxed_in": "r²SCAN", "starting_structure": "a calculated one from the Open Quantum Materials Database"}, "ground_state": {"method": "r²SCAN", "program": "dft", "energy_above_hull_meV_per_atom": 0, "magnetic_order": "none"}, "notes_on_the_results": {"notes": ["The plasma frequency is 5.60 eV at 18° from the normal to the ab plane, 4.86 at 17° from [1−10] and 4.12 at 19° from [110], with a root mean square of 4.90. On their own k-mesh, these sums have 0.21 states per eV and atom at the Fermi level.", "The resistivity times λ is 12.4 × 10⁻¹⁶ Ω m² at 20° from the normal to the ab plane, 16.6 at 21° from [1−11] and 20.4 at 23° from b, with a harmonic mean of 15.8."]}, "run_times": {"this_property": ["r²SCAN single point with band energies, 10 runs (15 atoms, 252 k-points): from 26 s (bands at 211 k-points) to 82 s (bands at 1,665 k-points) on 16 vCPUs, summing to 8.6 min.", "BoltzTraP2, band interpolation and Boltzmann transport, 3 runs (15 atoms, 4 bands): from 6 s (211 irreducible k-points) to 16 s (1,684 irreducible k-points) on 4 vCPUs (AMD EPYC), summing to 30 s.", "BoltzTraP2, band interpolation and Boltzmann transport (15 atoms, 4 bands, 4,996 irreducible k-points): 53 s on 32 vCPUs (AMD EPYC).", "Together these used 2.8 vCPU-hours."]}}